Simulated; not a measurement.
{"reaction": "[Ag(OEt)]2 → 2 Ag(OEt)", "what": "Splitting the dimer of ethoxosilver, in the gas", "ligands": {"OEt": "ethoxo"}, "about": "Each species is calculated as one uncharged molecule in vacuum, in its lowest form found, whatever its form in a real solid, liquid or vapour. Molecules are chosen to fill series, and some have never been made.", "series": ["Splitting the dimer of M(OEt), in the gas", "Splitting the dimer of AgZ, in the gas"], "method": {"program": "The DFT code, in Gaussian basis sets, with all electrons and scalar relativity (X2C).", "structures": "Shapes, conformers and spins were searched with the learned potential OrbMol-v2. The lowest few of each spin were then relaxed in PBE0-D3(BJ), which also gave the harmonic vibrations. That used x2c-TZVPPall on C and H, and the energies' basis on other atoms.", "energies": "Single points on those structures, each with a search for lower electronic states, in x2c-TZVPPall (quadruple zeta from K on) with added diffuse functions, and with no counterpoise correction. Open shells are unrestricted, and so is a singlet where that lowers it. Each species has the spin that is lowest in ωB97M-V, which is the main method. ωB97M(2) is a double hybrid. Its second-order term can fail badly for a partly filled d shell, above all in the first row.", "CCSD(T)": "On restricted Hartree–Fock orbitals, in x2c-TZVPPall, plus MP2's change on going to x2c-QZVPPall with added diffuse functions. Hf to Hg instead have cc-pwCVTZ-PP and cc-pwCVQZ-PP, with core potentials. The valence is correlated, with any shells just under it, and the rest is frozen. It isn't extrapolated to a complete basis.", "thermal_terms": "An ideal gas at 1 bar, of rigid rotors with PBE0-D3(BJ)'s unscaled harmonic vibrations. The entropy of modes under about 100 cm⁻¹ is damped by Grimme's formula. Only one conformer counts, so entropies and free energies of floppy molecules are rough. All the methods share these terms, and the spin–orbit shift.", "charges_and_bond_orders": "Intrinsic charges and spin populations come from the DFT code's own form of intrinsic atomic orbitals, and bond orders are Wiberg–Mayer indices in similar orbitals.", "spin_orbit_coupling": "Its shift is that of self-consistent two-component PBE0, in a triple-zeta basis with spin–orbit core potentials on heavy atoms. A light degenerate radical has its first-order lowering instead, and a free F, Cl or Br atom has its hydride's shift plus that lowering (an atom's from the DFT code's built-in PBE atom)."}, "check_against_measurements": "This reaction counts as unchecked, as the check had too few cases like it. On 20 measured enthalpies of splitting dimers (halides of Li, Na, K, Al, Ga, In, Sn and Fe, and Al2Me6), ωB97M-V is off by a mean of 5 kJ/mol (3.1%), and passes the marks that were set beforehand.", "check_of_the_search": "Of 139 random reactions that were searched again, with 2.5 times the effort and other random starts, 0 of 263 species and 2 of 32 saddles came out over 4 kJ/mol lower. The largest fall in a barrier was 41 kJ/mol (13%). The reaction enthalpies moved by a mean of 0.1 kJ/mol (0.04%). That leaves out 1 whose repeat hadn't ended.", "products_less_reactants": {"enthalpy_at_298_K_kJ_per_mol": {"ωB97M-V": 183.1, "PBE0-D3(BJ)": 166.2, "r²SCAN-D4": 170.3, "ωB97M(2)": 185.2, "CCSD(T)": 181.0}, "agreement": "The 5 values agree on its sign. They span 19 kJ/mol, or 10% of ωB97M-V's.", "its_parts_kJ_per_mol": {"ωB97M-V electronic energy": 188.1, "spin–orbit shift": 0.7, "PBE0-D3(BJ) zero-point energy": -3.6, "heating to 298 K": -2.1}, "PBE0-D3(BJ)_entropy_at_298_K_J_per_mol_K": 187, "ωB97M-V_Gibbs_energy_at_1_bar_kJ_per_mol": {"298 K": 127, "500 K": 87, "700 K": 46}, "D3(BJ)_dispersion's_part_of_PBE0's_value_kJ_per_mol": 16.3}, "ceilings_on_the_rate": {"method": "A rough ceiling, as no path was searched: the equilibrium constant, times the rate at which the two products would rejoin if every collision of hard spheres 5 Å across did so, and at most kT/h. A barrier to rejoining, a change of spin or the need to line up makes the real rate lower, perhaps by powers of ten. It's the forward rate alone, in the high-pressure limit, so a small molecule at a reactor's pressure can be far slower, and a surface far faster. The rates aren't checked against measurements, and an error of 10 kJ/mol changes one 8-fold at 300 °C. The methods share their entropies, whose error can be tenfold too, and isn't in the spread.", "200 °C": {"log10_of_the_rate_per_s": {"ωB97M-V": -0.8, "PBE0-D3(BJ)": 1.0, "r²SCAN-D4": 0.6, "ωB97M(2)": -1.1, "CCSD(T)": -0.6}, "spread_across_methods_in_powers_of_ten": 2.1, "in_ωB97M-V": {"set_by": "the products' parting", "ΔH_kJ_per_mol": 180, "log10_of_the_prefactor_of_exp(−ΔH/RT)_per_s": 19.1}}, "300 °C": {"log10_of_the_rate_per_s": {"ωB97M-V": 2.7, "PBE0-D3(BJ)": 4.3, "r²SCAN-D4": 3.9, "ωB97M(2)": 2.5, "CCSD(T)": 2.9}, "spread_across_methods_in_powers_of_ten": 1.7, "in_ωB97M-V": {"set_by": "the products' parting", "ΔH_kJ_per_mol": 179, "log10_of_the_prefactor_of_exp(−ΔH/RT)_per_s": 19.0}}, "400 °C": {"log10_of_the_rate_per_s": {"ωB97M-V": 5.2, "PBE0-D3(BJ)": 6.6, "r²SCAN-D4": 6.2, "ωB97M(2)": 5.1, "CCSD(T)": 5.4}, "spread_across_methods_in_powers_of_ten": 1.5, "in_ωB97M-V": {"set_by": "the products' parting", "ΔH_kJ_per_mol": 177, "log10_of_the_prefactor_of_exp(−ΔH/RT)_per_s": 19.0}}}, "species": [{"species": "[Ag(OEt)]2", "name": "ethoxosilver dimer", "formula": "C4H10Ag2O2", "spin": "singlet", "spins_tried": ["singlet", "quintet"], "starts_relaxed": {"by the learned potential": 70, "by DFT, until clearly higher": 6}, "in_PBE0-D3(BJ)": {"bonds_to_the_centre": [{"ligand": "OEt", "count": 2, "binds": "bridging", "distances_Å": {"Ag–O": [2.221, 2.221]}, "sum_of_those_bonds'_orders": 0.6, "ligand's_intrinsic_charge_e": -0.67}], "angles_degrees": {"O–Ag–O": [101]}, "distance_between_the_centres_Å": 2.822, "bond_order_between_the_centres": 0.0, "centre's_charge_e": {"intrinsic": 0.67, "Bader": 0.61}, "dipole_moment_D": 0.0, "highest_filled_level_eV": -6.14, "orbital_gap_eV": 4.02, "zero_point_energy_kJ_per_mol": 363.2, "entropy_at_298_K_J_per_mol_K": 469, "strongest_harmonic_infrared_bands_[cm⁻¹,km/mol]": [[1142, 325], [1390, 73], [2954, 276], [3077, 92], [3102, 111]], "atoms_Å": "Ag 0.000 0.000 0.000; C -0.992 3.156 -1.088; C 0.470 3.075 -0.695; O 1.012 1.799 -0.820; H -1.125 2.850 -2.131; H -1.387 4.170 -0.979; H -1.594 2.488 -0.463; H 1.043 3.782 -1.315; H 0.577 3.421 0.345; Ag 0.747 0.581 -2.658; C 1.739 -2.574 -1.575; C 0.277 -2.493 -1.965; O -0.265 -1.217 -1.838; H 1.874 -2.269 -0.531; H 2.135 -3.587 -1.686; H 2.340 -1.904 -2.200; H -0.295 -3.201 -1.346; H 0.168 -2.838 -3.006"}}, {"species": "Ag(OEt)", "name": "ethoxosilver", "formula": "C2H5AgO", "spin": "singlet", "spins_tried": ["singlet", "triplet"], "starts_relaxed": {"by the learned potential": 30, "by DFT, until clearly higher": 3}, "in_PBE0-D3(BJ)": {"bonds_to_the_centre": [{"ligand": "OEt", "count": 1, "distances_Å": {"Ag–O": 2.028}, "bond_order": 0.65, "relaxed_force_constant_N_per_m": 192, "ligand's_intrinsic_charge_e": -0.59}], "centre's_charge_e": {"intrinsic": 0.59, "Bader": 0.55}, "dipole_moment_D": 3.96, "highest_filled_level_eV": -6.21, "orbital_gap_eV": 3.5, "zero_point_energy_kJ_per_mol": 179.8, "entropy_at_298_K_J_per_mol_K": 328, "strongest_harmonic_infrared_bands_[cm⁻¹,km/mol]": [[1140, 35], [1164, 75], [1383, 35], [2933, 130], [3080, 58]], "atoms_Å": "Ag 0.000 0.000 0.000; C -0.163 -3.086 0.965; C 0.218 -2.100 2.055; O 0.827 -0.944 1.593; H -0.914 -2.639 0.301; H 0.711 -3.346 0.363; H -0.589 -4.004 1.379; H -0.675 -1.881 2.664; H 0.936 -2.596 2.729"}}], "notes_on_the_results": {"remarks": ["The dimer is bridged by 2 OEt."]}, "run_times": ["search over shapes, conformers and spins, with the learned potential OrbMol-v2, 2 runs (9 to 18 atoms): 20 to 120 s each on 4 vCPUs (AMD EPYC).", "PBE0-D3(BJ) relaxations and vibrations, in the DFT code (18 atoms): 964 s on 16 vCPUs (AMD EPYC).", "single points in four functionals, with PBE0's charges and bond orders, in the DFT code (18 atoms): 231 s on 8 vCPUs (AMD EPYC).", "PBE0-D3(BJ) relaxations and vibrations, in the DFT code (9 atoms): 178 s on 4 vCPUs (AMD EPYC).", "single points in four functionals, with PBE0's charges and bond orders, in the DFT code (9 atoms): 182 s on 4 vCPUs (AMD EPYC).", "PBE0 single points without and with spin–orbit coupling, in the DFT code (18 atoms): 26 s on 8 vCPUs (AMD EPYC).", "CCSD(T) in a triple-zeta basis, and MP2 in a quadruple-zeta one, in the DFT code (18 atoms): 30 s on one H200.", "PBE0 single points without and with spin–orbit coupling, in the DFT code (9 atoms): 7 s on 4 vCPUs (AMD EPYC).", "CCSD(T) in a triple-zeta basis, and MP2 in a quadruple-zeta one, in the DFT code (9 atoms): 34 s on 8 vCPUs (AMD EPYC)."]}